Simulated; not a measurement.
{"formula": "Dy", "space_group": "Im-3m", "property": "Bader charges", "method": {"name": "r²SCAN, with Bader's analysis of the density", "program": "our DFT code", "known_error": "In our tests on ten compounds of lanthanides with 4f in the core, our DFT code's charge on the lanthanide was 0.03 to 0.08 e higher than VASP's, and no other element's differed by more."}, "notes": ["A Bader charge is not an oxidation state: in a salt it's usually smaller, and in an alloy it also counts how the atoms share the space.", "Our own script averages the atoms' charges, and gives any maximum of the density on a bond between two like atoms of a non-metal or metalloid to those atoms.", "Electrons between the atoms, as in an electride, count as an atom's unless the density has a maximum there.", "The remaining notes are on the crystal's structure and ground state.", "Dy is calculated as trivalent, with its 4f electrons held in the core, so their moment and levels are left out. Its PAW file is pslibrary's, regenerated with an added f projector that was set by agreement with VASP."], "values": {"mean_charges_e": {"Dy": 0.0}, "mean_basin_volumes_Å3": {"Dy": 32.0}}, "structure": {"cell": {"a": 3.999}, "sites": [["Dy", "2a", 0, 0, 0]], "relaxed_in": "r²SCAN", "starting_structure": "a calculated one from the Materials Project"}, "ground_state": {"method": "r²SCAN", "program": "our DFT code", "energy_above_hull_meV_per_atom": 117, "magnetic_order_without_4f_moments": "none"}, "notes_on_the_results": {"notes": ["The remaining notes are on the crystal's structure and ground state.", "Another structure of this formula, a measured one (COD 9010993) in space group P6_3/mmc, lies 117 meV per atom below the crystal."]}, "run_times": {"this_property": ["Our DFT code, r²SCAN single point with Bader charges (1 atom, 19×19×19 k-mesh): 4 s on 4 vCPUs (AMD EPYC)."]}}